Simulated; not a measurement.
{"formula": "AgBS2", "space_group": "I-42d", "property": "Seebeck coefficient against doping and temperature", "of": {"carriers": "electrons"}, "method": {"name": "Boltzmann equation at a constant relaxation time, on HSE06's bands with spin–orbit coupling, as our own script fitted them to its levels and r²SCAN's", "program": "The DFT code and BoltzTraP2 26.3.1", "known_error": "In our only tests with gaps over 1 eV in r²SCAN, on three oxides and TiCoSb, whose gaps reach 2.2 eV, it fell short of all 14 measured coefficients, typically by a third."}, "notes": ["BoltzTraP2 interpolated the bands from 268 k-points that symmetry leaves distinct, and misses further points near the edges by about 1 meV.", "Each mass is that of one parabolic band with as many electrons and the same conductivity or Seebeck coefficient.", "The values without an axis are for grains of all orientations side by side.", "While one sign of carrier conducts, the coefficient depends on how the relaxation time changes with energy, and not on its length. The second set of values has scattering in proportion to the density of states, which in doped crystals missed measurements by more, nearly always falling short, and sometimes had the wrong sign.", "Doping only moves the Fermi level in the static crystal's bands, which is crude at 10²¹ per cm³. Phonon drag and polarons are left out, and whether the crystal can be so doped or so heated isn't calculated.", "The remaining notes are on the crystal's structure and ground state.", "r²SCAN puts Cu's and Ag's filled d levels too high, so such a compound's gap is typically 0.6 to 1.1 eV too narrow, and can close."], "caution": "Some of these results are doubtful; see the notes after them.", "structure": {"cell": {"a": 5.499, "c": 8.539}, "sites": [["Ag", "4a", 0, 0, 0], ["B", "4b", 0, 0, 0.5], ["S", "8d", 0.3397, 0.25, 0.125]], "relaxed_in": "r²SCAN", "starting_structure": "a calculated one from the Alexandria database"}, "values": {"net_doping_per_cm3": [1e+18, 1e+19, 1e+20, 1e+21], "seebeck_coefficient_microvolt_per_K": {"300 K": [-364, -177, -52, null], "600 K": [-455, -261, -99, null], "900 K": [-511, -316, -142, null]}, "seebeck_coefficient_with_scattering_by_density_of_states_microvolt_per_K": {"300 K": [-315, -136, -29, null], "600 K": [-404, -212, -60, null], "900 K": [-455, -260, -89, null]}, "seebeck_coefficient_by_axis_microvolt_per_K": {"a": {"300 K": [-362, -176, -51, null], "600 K": [-452, -258, -97, null], "900 K": [-509, -313, -141, null]}, "c": {"300 K": [-367, -180, -54, null], "600 K": [-458, -264, -102, null], "900 K": [-515, -319, -144, null]}}, "conductivity_over_relaxation_time_1e18_per_ohm_m_s": {"300 K": [0.076, 0.75, 6.9, null], "600 K": [0.073, 0.73, 6.8, null], "900 K": [0.07, 0.7, 6.6, null]}, "conductivity_over_relaxation_time_by_axis_1e18_per_ohm_m_s": {"a": {"300 K": [0.07, 0.69, 6.1, null], "600 K": [0.066, 0.65, 6.0, null], "900 K": [0.062, 0.62, 5.8, null]}, "c": {"300 K": [0.088, 0.89, 8.6, null], "600 K": [0.087, 0.87, 8.4, null], "900 K": [0.085, 0.85, 8.2, null]}}, "fermi_level_above_the_conduction_band_bottom_eV": {"300 K": [-0.04, 0.03, 0.2, null], "600 K": [-0.14, -0.01, 0.19, null], "900 K": [-0.27, -0.08, 0.17, null]}, "conductivity_mass_in_electron_masses": {"300 K": [0.37, 0.37, 0.41, null], "600 K": [0.39, 0.39, 0.42, null], "900 K": [0.4, 0.4, 0.43, null]}, "seebeck_mass_in_electron_masses": {"300 K": [0.36, 0.37, 0.38, null], "600 K": [0.37, 0.37, 0.38, null], "900 K": [0.38, 0.38, 0.41, null]}, "highest_power_factor_over_relaxation_time_1e10_W_per_m_K2_s": {"300 K": 2.5, "600 K": 7.9, "900 K": 21}, "doping_at_that_power_factor_per_cm3": {"300 K": 2e+19, "600 K": 5e+20, "900 K": 5e+20}, "seebeck_coefficient_at_that_power_factor_microvolt_per_K": {"300 K": -132, "600 K": -55, "900 K": -86}, "with_a_coefficient_of_at_least_100_microvolt_per_K": {"highest_power_factor_over_relaxation_time_1e10_W_per_m_K2_s": {"600 K": 6.9, "900 K": 14}, "doping_at_that_power_factor_per_cm3": {"600 K": 6e+19, "900 K": 2e+20}, "seebeck_coefficient_at_that_power_factor_microvolt_per_K": {"600 K": -133, "900 K": -101}}, "gap_of_these_bands_eV": 2.99}, "ground_state": {"method": "r²SCAN", "program": "dft", "energy_above_hull_meV_per_atom": 44, "magnetic_order": "none"}, "notes_on_the_results": {"notes": ["The bands are r²SCAN's, corrected by a fit to HSE06's own levels at 42 k-points. Near the edges the fit misses a point that is left out of it by about 2 meV, on average.", "The bands have a gap of 2.99 eV, against a gap of 2.33 eV in r²SCAN with spin–orbit coupling.", "Within 0.3 eV of their bottom, the conduction bands have minima at Γ (one valley).", "A null Seebeck coefficient at one doping is where the Fermi level would lie over 0.5 eV beyond the gap, which wasn't calculated.", "The highest power factor is sought among the dopings of 10¹⁷ to 10²¹ per cm³ that give the coefficient the carriers' own sign, and leave the Fermi level within 0.5 eV of the gap. At 600 and 900 K it is still rising at one of those limits. At 600 and 900 K its coefficient is under 100 μV/K in size, so the carriers' own conduction of heat would leave a poor thermoelectric.", "The remaining notes are on the crystal's structure and ground state.", "The crystal lies 44 meV per atom above another structure of this formula, one built by analogy with a form of NaBS₂, in space group R3c."]}, "run_times": {"this_property": ["r²SCAN+SOC single point with band energies, 3 runs (8 atoms, 75 k-points): from 9 s (bands at 40 k-points) to 21 s (bands at 171 k-points) on 16 vCPUs (AMD EPYC), summing to 43 s.", "r²SCAN+SOC single point with band energies, 3 runs (8 atoms, 75 k-points): from 14 s (bands at 12 k-points) to 16 s (bands at 15 k-points) on 4 vCPUs (AMD EPYC), summing to 44 s.", "Gaussian-process model of a hybrid's correction to the bands, 3 runs: 1 to 2 s each on 4 vCPUs (AMD EPYC), summing to 4 s.", "HSE06+SOC single point with band energies, 2 runs (8 atoms, 75 k-points, light settings): 65 s (bands at 12 k-points) and 79 s (bands at 18 k-points) on 16 vCPUs (AMD EPYC).", "BoltzTraP2, band interpolation and Boltzmann transport (8 atoms, 12 bands, 268 irreducible k-points): 8 s on 4 vCPUs (AMD EPYC).", "BoltzTraP2, band interpolation and search for valleys (8 atoms, 12 bands, 268 irreducible k-points): 4 s on 4 vCPUs (AMD EPYC).", "Together these used 54 vCPU-minutes."]}}